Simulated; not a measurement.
{"material": "amorphous SiO₂/largely crystalline HfO₂ with an oxide layer of 50% La and 50% Pa", "family": "dipole layers between amorphous silica and largely crystalline hafnia", "design": {"dopant": "La", "codopant": "Pa", "share": 50}, "added_cations_1e14_per_cm2": {"La": 3.63, "Pa": 3.63}, "method": "Learned potentials made this structure. NEP89 quenched the two films, and PET-MAD relaxed them, and then, with every mass set to 25 u, melted the middle of the stack at 5000 K, held it at 3200 K for 4.5 ps, cooled it to 1400 K in 9 ps and then to 100 K, and relaxed it. r²SCAN at 500 eV (PAW, Γ point, dipole correction) then relaxed it for up to 12 steps, towards 0.12 eV/Å. Atoms tagged 0 stayed where the potentials put them, and those tagged 2 moved as one body. The undoped stacks' and crystalline oxides' values were calculated beforehand in the DFT code, with the same PAW files. A threshold shift is the vacuum step of a blank, which is the same stack with a layer of HfO₂, less this stack's.", "check_against_measurements": "This method missed its check: for six elements, differences between mean shifts were 0.32 V off, where 0.25 was allowed and predicting no change gives 0.44. That supports a large change's direction, and not its size. The other quantities are unchecked. No measured shift was compared for Pa.", "limits": "There is no silicon channel, gate metal or fixed charge, and the layer was put at the interface by hand. The potentials have no explicit long-range electrostatics. PET-MAD's energies favour large dipoles more than r²SCAN's do, so it probably exaggerates differences between layers. The slab's free faces can set its gap. The melt's height is fixed by an assumed volume for each oxide, which the added thickness mostly repeats.", "note": "This is one small glass. Its step scatters from glass to glass by 0.6 to 1.2 V, depending on the layer, so only the mean of many is a prediction. A state's shares are as the DFT code divides it among the atoms, and another division would give other shares.", "zero_of_the_shifts": "The blank only adds HfO₂ to HfO₂, which should shift nothing, yet its vacuum step lies 0.26 ± 0.05 V from that of the stack with no layer, for an unknown cause. So the zero of these shifts is unsure by about that much, and those from the blank were mostly more negative than the measured ones.", "threshold_shift_of_all_cells_V": {"mean": -0.387, "standard_error": 0.07, "cells": 128, "mean_from_the_stack_with_no_layer": -0.122}, "r2SCAN": {"vacuum_step_hafnia_less_silica_eV": -1.507, "slab_gap_eV": 2.754, "highest_filled_state_shares": {"O": 0.92, "Si": 0.03, "Hf": 0.01, "Pa": 0.03, "La": 0.02}, "lowest_empty_state_shares": {"O": 0.12, "Si": 0.0, "Hf": 0.02, "Pa": 0.86, "La": 0.0}, "threshold_shift_V": -0.081, "largest_force_left_eV_per_angstrom": 0.1, "dopants": {"La": {"effective_coordination_number": 5.25, "oxygen_bond_angstrom": 2.427, "share_of_its_oxygens_on_Si": 0.58, "share_of_its_oxygens_on_Hf": 0.38}, "Pa": {"effective_coordination_number": 4.69, "oxygen_bond_angstrom": 2.144, "share_of_its_oxygens_on_Si": 0.32, "share_of_its_oxygens_on_Hf": 0.47}}, "Si_O_Si_bridges": 40, "oxygens_on_one_Si": 16, "O_O_bonds": 0}, "structure_from_the_learned_potentials": {"cell_angstrom": [10.5, 10.5, 30.0], "elements": "O Si O O Si O O O O O O O Si Si O O Si Si O O Si O O O O O O Si Si O Si Si O Si Si Si O Si O O O Si Si O O O O O Si Si O O Si Si O O O O O O Si O O O O Si O O O O Si O O O O Hf O O Hf O O O O O O O Hf O O O O O O Hf O O O O Hf O O O Hf Hf O O Hf Hf O O O O O O O O Hf O Hf O Hf Hf O Hf O Hf O Hf O Hf Hf O Hf O O Hf O Hf Hf O O Hf O Hf O Pa O O O La O La Pa O O O Pa O O O O O Pa La La O O O", "tags": "111010100010011100000100100111111011000101011111000100100001010010110010122222112211112221212122112212111122211111121222122221212111212122211211111111111111111111111111", "positions_angstrom": [[2.127, 8.1, 10.505], [10.368, 8.108, 14.009], [10.367, 1.478, 10.855], [10.174, 3.996, 5.426], [5.242, 3.03, 11.224], [6.128, 1.006, 5.904], [5.907, 1.714, 10.521], [4.032, 7.667, 8.527], [0.287, 7.834, 7.742], [8.171, 8.088, 8.092], [8.023, 1.655, 16.291], [9.475, 1.37, 5.817], [5.433, 10.312, 6.798], [2.899, 3.862, 9.56], [9.973, 8.38, 10.049], [8.424, 10.454, 12.038], [9.619, 8.668, 8.492], [2.504, 10.096, 7.06], [2.319, 4.42, 5.805], [2.261, 8.677, 6.258], [0.765, 8.012, 6.198], [6.973, 6.82, 10.22], [1.303, 0.606, 6.687], [10.314, 9.224, 5.587], [3.732, 9.466, 18.678], [5.412, 8.695, 6.481], [7.575, 3.194, 5.728], [3.132, 8.764, 17.325], [6.487, 5.92, 14.346], [2.596, 5.197, 10.426], [6.128, 6.079, 11.421], [8.747, 1.276, 11.184], [9.915, 4.049, 10.064], [4.936, 7.294, 7.223], [1.784, 5.208, 11.825], [0.479, 2.92, 10.576], [6.409, 2.52, 8.03], [6.594, 1.3, 9.092], [6.242, 6.45, 7.67], [1.588, 2.909, 9.41], [8.523, 5.543, 8.65], [0.64, 7.888, 11.087], [10.264, 0.127, 6.471], [8.107, 1.17, 9.675], [1.006, 3.704, 11.94], [3.103, 10.084, 16.351], [5.848, 4.526, 10.937], [7.108, 5.826, 12.778], [9.132, 2.937, 6.135], [0.816, 5.0, 6.058], [6.099, 10.469, 8.281], [5.057, 7.068, 12.018], [6.217, 2.586, 6.405], [9.75, 4.507, 8.524], [0.282, 8.606, 12.48], [9.269, 3.171, 7.739], [0.504, 5.069, 7.656], [4.152, 6.164, 6.347], [0.719, 6.55, 5.494], [3.815, 2.966, 10.496], [3.755, 4.588, 6.577], [3.966, 5.772, 18.784], [2.544, 9.824, 8.652], [3.454, 4.271, 8.141], [4.436, 9.456, 10.465], [7.463, 6.754, 8.663], [5.083, 2.784, 12.808], [8.464, 2.494, 12.251], [3.888, 0.28, 6.657], [4.923, 3.544, 6.079], [3.337, 8.745, 9.588], [9.679, 10.195, 7.934], [1.006, 6.304, 19.486], [2.775, 2.518, 22.554], [0.05, 2.51, 22.748], [4.18, 7.76, 23.044], [2.808, 0.762, 24.505], [8.059, 0.762, 24.505], [10.44, 4.425, 19.268], [0.963, 9.252, 19.613], [0.043, 6.007, 22.753], [8.053, 4.261, 24.52], [9.105, 5.938, 18.924], [9.183, 7.781, 20.903], [4.129, 7.671, 16.648], [10.3, 6.501, 14.195], [9.426, 4.257, 23.044], [2.803, 4.259, 24.514], [0.369, 0.755, 24.564], [5.254, 2.751, 16.007], [2.767, 6.004, 22.557], [6.809, 0.691, 19.987], [8.017, 6.005, 22.558], [7.902, 6.136, 20.467], [8.026, 2.521, 22.558], [0.05, 9.505, 22.745], [3.462, 9.955, 13.339], [3.51, 7.76, 20.899], [1.517, 2.51, 24.136], [8.056, 7.758, 24.509], [1.676, 3.949, 20.095], [5.615, 7.765, 24.574], [2.764, 9.63, 20.43], [10.494, 0.656, 19.127], [1.648, 7.99, 17.424], [6.725, 4.421, 20.424], [4.179, 4.261, 23.044], [6.768, 2.513, 24.141], [5.296, 9.509, 22.752], [8.848, 7.618, 17.16], [6.902, 7.769, 19.668], [9.694, 3.247, 14.907], [10.296, 4.051, 17.256], [4.083, 4.277, 20.924], [6.634, 7.381, 14.973], [0.365, 7.758, 24.569], [5.316, 4.336, 18.978], [5.619, 0.761, 24.566], [9.431, 7.756, 23.041], [5.612, 4.261, 24.573], [7.898, 9.518, 20.373], [4.185, 0.763, 23.04], [2.804, 7.758, 24.511], [6.763, 6.01, 24.144], [5.3, 2.514, 22.751], [7.833, 2.441, 20.353], [5.293, 6.013, 22.758], [3.03, 2.469, 20.438], [2.774, 9.508, 22.556], [2.802, 5.913, 20.339], [10.352, 7.796, 18.586], [0.694, 1.357, 17.395], [1.516, 9.505, 24.136], [9.143, 9.611, 18.816], [8.026, 9.508, 22.557], [0.837, 2.644, 15.911], [0.362, 4.257, 24.57], [9.436, 0.757, 23.039], [6.766, 9.51, 24.138], [4.016, 0.707, 20.952], [2.508, 1.898, 14.818], [1.512, 6.005, 24.14], [1.612, 1.067, 20.207], [2.151, 10.356, 14.639], [6.848, 2.852, 18.451], [6.756, 7.578, 17.182], [9.21, 0.739, 20.914], [9.238, 4.299, 20.932], [4.162, 2.665, 18.792], [9.255, 4.625, 13.112], [1.252, 8.53, 14.803], [5.408, 9.377, 12.444], [8.585, 0.605, 14.211], [2.321, 4.181, 15.872], [2.549, 5.322, 13.215], [6.569, 9.539, 17.186], [8.109, 3.586, 16.74], [4.972, 5.392, 14.584], [7.542, 4.829, 14.994], [9.394, 2.506, 19.084], [0.223, 0.819, 14.616], [6.567, 5.359, 17.616], [4.006, 3.425, 14.573], [2.411, 6.483, 15.365], [5.46, 0.955, 17.655], [6.684, 0.271, 14.179], [9.119, 8.995, 14.487], [0.56, 6.273, 11.502]]}, "structure_after_r2SCAN": {"cell_angstrom": [10.5, 10.5, 30.0], "elements": "O Si O O Si O O O O O O O Si Si O O Si Si O O Si O O O O O O Si Si O Si Si O Si Si Si O Si O O O Si Si O O O O O Si Si O O Si Si O O O O O O Si O O O O Si O O O O Si O O O O Hf O O Hf O O O O O O O Hf O O O O O O Hf O O O O Hf O O O Hf Hf O O Hf Hf O O O O O O O O Hf O Hf O Hf Hf O Hf O Hf O Hf O Hf Hf O Hf O O Hf O Hf Hf O O Hf O Hf O Pa O O O La O La Pa O O O Pa O O O O O Pa La La O O O", "tags": "111010100010011100000100100111111011000101011111000100100001010010110010122222112211112221212122112212111122211111121222122221212111212122211211111111111111111111111111", "positions_angstrom": [[2.135, 8.068, 10.476], [10.33, 8.093, 13.948], [10.373, 1.433, 10.824], [10.174, 3.996, 5.426], [5.213, 3.035, 11.137], [6.128, 1.006, 5.904], [5.933, 1.721, 10.519], [4.032, 7.667, 8.527], [0.287, 7.834, 7.742], [8.171, 8.088, 8.092], [7.874, 1.708, 16.161], [9.475, 1.37, 5.817], [5.433, 10.312, 6.798], [2.881, 3.814, 9.531], [9.965, 8.361, 10.045], [8.406, 10.413, 11.993], [9.619, 8.668, 8.492], [2.504, 10.096, 7.06], [2.319, 4.42, 5.805], [2.261, 8.677, 6.258], [0.765, 8.012, 6.198], [6.955, 6.843, 10.209], [1.303, 0.606, 6.687], [10.314, 9.224, 5.587], [3.749, 9.54, 18.514], [5.412, 8.695, 6.481], [7.575, 3.194, 5.728], [3.134, 8.837, 17.174], [6.422, 5.89, 14.246], [2.618, 5.135, 10.428], [6.047, 6.051, 11.32], [8.753, 1.227, 11.141], [9.887, 4.022, 10.067], [4.936, 7.294, 7.223], [1.765, 5.17, 11.793], [0.461, 2.884, 10.546], [6.409, 2.52, 8.03], [6.594, 1.3, 9.092], [6.242, 6.45, 7.67], [1.549, 2.9, 9.363], [8.523, 5.543, 8.65], [0.65, 7.86, 11.048], [10.264, 0.127, 6.471], [8.115, 1.156, 9.639], [0.99, 3.666, 11.914], [3.068, 10.144, 16.19], [5.791, 4.523, 10.761], [7.014, 5.775, 12.678], [9.132, 2.937, 6.135], [0.816, 5.0, 6.058], [6.099, 10.469, 8.281], [4.932, 6.986, 11.918], [6.217, 2.586, 6.405], [9.75, 4.507, 8.524], [0.304, 8.582, 12.439], [9.269, 3.171, 7.739], [0.504, 5.069, 7.656], [4.152, 6.164, 6.347], [0.719, 6.55, 5.494], [3.784, 2.862, 10.428], [3.755, 4.588, 6.577], [3.999, 5.81, 18.604], [2.544, 9.824, 8.652], [3.454, 4.271, 8.141], [4.445, 9.464, 10.448], [7.463, 6.754, 8.663], [5.071, 2.9, 12.731], [8.463, 2.434, 12.224], [3.888, 0.28, 6.657], [4.923, 3.544, 6.079], [3.34, 8.744, 9.579], [9.679, 10.195, 7.934], [1.033, 6.336, 19.327], [2.813, 2.569, 22.384], [0.087, 2.56, 22.579], [4.217, 7.81, 22.874], [2.845, 0.812, 24.335], [8.097, 0.812, 24.335], [10.49, 4.46, 19.118], [0.975, 9.314, 19.492], [0.081, 6.057, 22.583], [8.091, 4.311, 24.35], [9.13, 5.931, 18.757], [9.245, 7.819, 20.707], [4.129, 7.745, 16.491], [10.236, 6.489, 14.12], [9.464, 4.307, 22.874], [2.841, 4.309, 24.345], [0.406, 0.806, 24.394], [5.199, 2.818, 15.902], [2.804, 6.055, 22.387], [6.841, 0.738, 19.849], [8.054, 6.055, 22.389], [7.947, 6.156, 20.307], [8.064, 2.571, 22.389], [0.088, 9.555, 22.575], [3.403, 9.904, 13.242], [3.555, 7.809, 20.724], [1.555, 2.56, 23.966], [8.094, 7.808, 24.34], [1.732, 4.007, 19.934], [5.652, 7.815, 24.404], [2.795, 9.685, 20.266], [10.512, 0.706, 19.0], [1.671, 8.046, 17.325], [6.764, 4.459, 20.289], [4.217, 4.311, 22.874], [6.806, 2.563, 23.971], [5.334, 9.56, 22.582], [8.86, 7.68, 17.062], [6.932, 7.788, 19.546], [9.586, 3.25, 14.85], [10.322, 4.073, 17.11], [4.137, 4.332, 20.748], [6.605, 7.354, 14.855], [0.402, 7.808, 24.399], [5.336, 4.364, 18.841], [5.657, 0.811, 24.397], [9.469, 7.806, 22.871], [5.65, 4.311, 24.403], [7.906, 9.563, 20.201], [4.223, 0.813, 22.87], [2.842, 7.808, 24.342], [6.801, 6.06, 23.974], [5.338, 2.564, 22.581], [7.854, 2.487, 20.201], [5.33, 6.063, 22.588], [3.062, 2.51, 20.277], [2.811, 9.558, 22.386], [2.84, 5.966, 20.161], [10.354, 7.849, 18.49], [0.718, 1.388, 17.265], [1.554, 9.556, 23.966], [9.163, 9.681, 18.67], [8.063, 9.558, 22.387], [0.804, 2.641, 15.766], [0.4, 4.307, 24.4], [9.474, 0.807, 22.869], [6.804, 9.56, 23.968], [4.047, 0.756, 20.794], [2.46, 1.907, 14.646], [1.55, 6.055, 23.97], [1.645, 1.125, 20.044], [2.075, 10.362, 14.495], [6.855, 2.904, 18.31], [6.769, 7.589, 17.062], [9.238, 0.797, 20.756], [9.292, 4.337, 20.778], [4.194, 2.698, 18.643], [9.188, 4.622, 13.011], [1.195, 8.525, 14.765], [5.385, 9.279, 12.437], [8.52, 0.592, 14.143], [2.269, 4.176, 15.757], [2.526, 5.273, 13.187], [6.585, 9.527, 17.178], [8.133, 3.639, 16.64], [4.905, 5.391, 14.532], [7.487, 4.812, 14.883], [9.384, 2.561, 18.904], [0.157, 0.857, 14.518], [6.631, 5.394, 17.486], [3.924, 3.45, 14.463], [2.385, 6.513, 15.331], [5.505, 1.016, 17.435], [6.626, 0.195, 14.119], [9.084, 9.013, 14.374], [0.556, 6.238, 11.454]]}, "run_times": ["melt and quench of 2 cells with the learned potential PET-MAD, 64 runs (168 atoms): 1,933 to 6,230 s each on 4 vCPUs (AMD EPYC, Intel Xeon).", "r²SCAN relaxation, 128 runs (168 atoms): 371 to 2,107 s each on 16 vCPUs (AMD EPYC, Intel Xeon).", "HSE06 single point, 4 runs (168 atoms): 621 to 896 s each on 16 vCPUs (AMD EPYC, Intel Xeon)."]}